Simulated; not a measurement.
{"formula": "Lu2Ti2O7", "space_group": "Fd-3m", "property": "surface energy and band edges", "of": {"face": "(1 1 0)", "terminations": ["2 O, with LuTi at 0.30 Å beneath it as cut", "LuTiO3, with 2 O at 1.46 Å beneath it as cut"]}, "method": {"name": "r²SCAN on a slab", "program": "dft"}, "notes": ["The cut breaks 11.3 Lu–O (2.16 to 2.44 Å) and 8.5 Ti–O (1.95 Å) bonds per nm², for the two new faces together.", "The slab's two sides differ, so its energy and stress are their means, and any pair of numbers is in the order of the terminations.", "The slab is bare and stoichiometric. A learned potential (PET-OMat) chose its cut.", "The remaining notes are on the crystal's structure and ground state.", "A real form can lie above another if it is made at high pressure or temperature. DFT can also misrank two forms, as r²SCAN puts rutile above anatase, and hcp Co above bcc.", "In a wide-gap oxide of Ti, V, Nb, Ta, Mo or W, the gap in r²SCAN is typically 0 to 15% below the measured edge of absorption, by our tests."], "caution": "Some of these results are doubtful; see the notes after them.", "structure": {"origin_choice": 2, "cell": {"a": 9.999}, "sites": [["Lu", "16c", 0, 0, 0], ["Ti", "16d", 0.5, 0.5, 0.5], ["O", "8a", 0.125, 0.125, 0.125], ["O", "48f", 0.4179, 0.125, 0.125]], "relaxed_in": "r²SCAN", "starting_structure": "a calculated one from the Materials Project", "slab": {"atoms": 110, "thickness_A": 17.7, "surface_cell": {"a": 7.07, "b": 10.0, "gamma": 90.0}}}, "values": {"mean_surface_energy_J_per_m2": null, "ionisation_energy_eV": null, "electron_affinity_eV": null}, "ground_state": {"method": "r²SCAN", "program": "dft", "energy_above_hull_meV_per_atom": 19, "magnetic_order": "none"}, "notes_on_the_results": {"notes": ["As cut, the slab has an electric field inside, from a polar cut or from charge that passes between its sides, and it wasn't relaxed. Another termination of this face needn't have one. Such a field tilts a slab's levels, and makes its energy depend on its thickness. So its figures are unreliable, and none is given as a value.", "The remaining notes are on the crystal's structure and ground state.", "The crystal lies 19 meV per atom above another structure of this formula, one built by analogy with a form of Tb₂Ti₂O₇, in space group P2_1."], "on_the_method": {"known_error": "None applies, since it gives no value."}}, "run_times": {"this_property": ["The learned potential PET-OMat, first guess at the structure, which DFT may not use (22 atoms): 11 s on 4 vCPUs (AMD EPYC).", "The learned potential PET-OMat, screening and relaxations of candidate slabs, 6 runs: from 2.2 min (at most 128 atoms, 1 face) to 10 min (at most 200 atoms, 1 face) on 16 vCPUs, summing to 29 min.", "r²SCAN single point, 19 runs: from 21 s (22 atoms, 99 k-points) to 19 min (176 atoms, 32 k-points, cell with vacuum) on 16 vCPUs, summing to 71 min.", "r²SCAN single point, 6 runs: from 9 s (22 atoms, 45 k-points) to 66 s (66 atoms, 4 k-points, cell with vacuum) on 4 vCPUs, summing to 2.7 min.", "r²SCAN relaxation in a fixed cell, 4 runs (cell with vacuum): from 47 s (66 atoms, 9 k-points, 9 steps) to 5.5 min (110 atoms, 6 k-points, 11 steps) on 16 vCPUs, summing to 9.6 min.", "r²SCAN single point with band energies, 2 runs (110 atoms, 9 k-points, cell with vacuum): 2.0 min (bands at 14 k-points) and 2.3 min (bands at 16 k-points) on 16 vCPUs (AMD EPYC).", "r²SCAN single point with band energies (22 atoms, 3×3×3 k-mesh, bands at 1 k-point): 5 s on 4 vCPUs (AMD EPYC).", "HSE06 single point with band energies (22 atoms, 3×3×3 k-mesh, bands at 2 k-points): 13 s on 16 vCPUs (AMD EPYC 9R45).", "HSE06 single point, 2 runs (66 atoms, 4 k-points, cell with vacuum): 23 to 53 min each on 16 vCPUs (AMD EPYC).", "Together these used 51 vCPU-hours.", "These runs were for 7 cuts of its faces together."]}}